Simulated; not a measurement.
{"formula": "AuSbOSe", "space_group": "P2_1", "property": "spin–orbit splittings at the band edges", "method": {"name": "r²SCAN with spin–orbit coupling", "program": "dft", "known_error": "In our tests on 11 semiconductors with no atom heavier than tellurium, r²SCAN's split-off energies were typically 5% under the measured ones (in Carrier and Wei, arXiv:cond-mat/0403409), while its gaps are usually too narrow, and its spin splittings have had only one test against measurement (Sakano et al., arXiv:1205.3005)."}, "notes": ["The bands, and so the gap, were made self-consistent with spin–orbit coupling, with no atom moved.", "Coordinates of k are in the reciprocal axes of the conventional cell.", "The remaining notes are on the crystal's structure and ground state.", "In our tests on compounds of Rh, Ir, Pd, Pt or Au with oxygen or a halogen, the gap in r²SCAN was typically 30 to 50% narrower than HSE06's, which may itself be too wide."], "caution": "The crystal's structure or ground state is in some doubt; see the notes after the results.", "structure": {"cell": {"a": 6.446, "b": 5.356, "c": 12.142, "beta": 101.49}, "sites": [["Au", "2a", 0.1496, 0, 0.4933], ["Au", "2a", 0.3845, 0.795, 0.3032], ["Sb", "2a", 0.1013, 1.1035, 0.8211], ["Sb", "2a", 0.4625, 1.0793, 0.0779], ["O", "2a", 0.3275, 0.8419, 0.9528], ["O", "2a", 0.3009, 0.3205, 0.932], ["Se", "2a", -0.0539, 0.5328, 0.7095], ["Se", "2a", 0.3511, 0.9709, 0.6841]], "relaxed_in": "r²SCAN", "starting_structure": "a calculated one from the Open Quantum Materials Database"}, "values": {"r²SCAN_gap_without_the_coupling_eV": 1.8, "r²SCAN_gap_with_the_coupling_eV": 1.73, "valence_top_at": "near k = (0.44, 0, −0.48)", "conduction_bottom_at": "near k = (0.42, 0, 0.08)", "valence_spin_splitting_meV": 21, "valence_spin_splitting_coefficient_α_eV_Å": 0.24, "conduction_spin_splitting_meV": 24, "conduction_spin_splitting_coefficient_α_eV_Å": 0.19}, "ground_state": {"method": "r²SCAN", "program": "dft", "energy_above_hull_meV_per_atom": 104, "magnetic_order": "none"}, "notes_on_the_results": {"notes": ["Without the coupling, neither edge is a threefold level that lies clear of the other bands, so no split-off energy is given.", "Spins at the valence edge: the band's two branches lie 21 meV apart. The edge lies 0.061 Å⁻¹ from the zone-boundary point k = (0.5, 0, −0.5), where time reversal makes them meet, and 3.7 meV higher than the band there. Near that point they part by 2αk, with a linear coefficient α of 0.24 eV Å along [3 0 −2] and 0.05 across it. The spins keep mostly to one axis, along [1 0 0]. Their component along it makes up 94% of their squared length, with each direction of k weighted by its splitting squared. Rashba's pattern makes up 14% of the spins' squared length, with the same weights.", "Spins at the conduction edge: the band's two branches lie 24 meV apart. The edge lies 0.086 Å⁻¹ from the zone-boundary point k = (0.5, 0, 0), where time reversal makes them meet, and 9.3 meV lower than the band there. Near that point they part by 2αk, with a linear coefficient α of 0.19 eV Å along [0 1 0], 0.16 roughly along [1 0 0], and next to nothing at right angles to both. The spins mix Rashba's pattern with a radial one. Their component along any one axis makes up at most 59% of their squared length, with each direction of k weighted by its splitting squared. Rashba's pattern makes up 23% of the spins' squared length, with the same weights.", "The remaining notes are on the crystal's structure and ground state.", "The crystal's relaxation moved far from the starting structure."]}, "run_times": {"this_property": ["r²SCAN+SOC single point with band energies (16 atoms, 24 k-points, with a search for the band edges over many further k-points): 2.1 min on 16 vCPUs (AMD EPYC)."]}}